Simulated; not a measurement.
{"formula": "HfAgAu", "space_group": "I4mm", "property": "Bader charges", "method": {"name": "r²SCAN, with Bader's analysis of the density", "program": "our DFT code", "known_error": "In our tests on over 100 crystals, our DFT code's and VASP's mean charges of an element differed by 0.01 e in the median, and by about 0.3 e at most, in perchlorates, where our DFT code's match a calculation with all the electrons."}, "notes": ["A Bader charge is not an oxidation state: in a salt it's usually smaller, and in an alloy it also counts how the atoms share the space.", "Our own script averages the atoms' charges, and gives any maximum of the density on a bond between two like atoms of a non-metal or metalloid to those atoms.", "Electrons between the atoms, as in an electride, count as an atom's unless the density has a maximum there.", "The values leave out spin–orbit coupling."], "caution": "The crystal's structure or ground state is in some doubt; see the notes after the results.", "values": {"mean_charges_e": {"Hf": 1.7, "Ag": -0.54, "Au": -1.16}, "mean_basin_volumes_Å3": {"Hf": 14.1, "Ag": 18.6, "Au": 22.3}}, "structure": {"cell": {"a": 3.534, "c": 8.813}, "sites": [["Hf", "2a", 0, 0, 0], ["Ag", "2a", 0, 0, 0.3274], ["Au", "2a", 0, 0, 0.6654]], "relaxed_in": "r²SCAN", "starting_structure": "a calculated one from the Open Quantum Materials Database"}, "ground_state": {"method": "r²SCAN", "program": "our DFT code", "energy_above_hull_meV_per_atom": 75, "magnetic_order": "ferromagnetic", "kind_of_order_is_decided_in_this_method": false}, "notes_on_the_results": {"notes": ["The remaining notes are on the crystal's structure and ground state.", "The magnetic order is undecided, since the lowest states are too close to rank with confidence. DFT often gives a metal weak moments that the real one lacks, so this one's may not be real."]}, "run_times": {"this_property": ["Our DFT code, r²SCAN single point with Bader charges (3 atoms, 4,000 k-points, spin-polarised): 2.4 min on 4 vCPUs (Intel Xeon)."]}}